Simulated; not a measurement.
{"formula": "Ag3PdF7", "space_group": "Cm", "property": "refractive index and optical absorption", "method": {"name": "r²SCAN by independent particles, moved to HSE06's gap, without excitons, local fields, phonons or spin–orbit coupling", "program": "dft", "known_error": "In our tests on 54 crystals with direct gaps over 1.2 eV, it missed the refractive index measured below the gap by 3% on average, while Abbe numbers were about a quarter too high, and absorption near the edge was often only half the measured."}, "notes": ["The onsets share the error of HSE06's gap. We have no test on such crystals, and in our tests on nine compounds of Pd, Pt or Ir without moments, none an oxide, fluoride or chloride, HSE06 missed the measured gap by 0.3 eV on average, either way.", "Coordinates of k are in the reciprocal axes of the conventional cell.", "The remaining notes are on the crystal's structure and ground state.", "r²SCAN puts Cu's and Ag's filled d levels too high, so such a compound's gap is typically 1 to 2 eV too narrow, and can close."], "caution": "Some of these results are doubtful; see the notes after them.", "structure": {"cell": {"a": 7.78, "b": 7.771, "c": 5.798, "beta": 118.3}, "sites": [["Ag", "2a", 0, 0, 0], ["Ag", "4b", 0.0012, 0.2366, 0.406], ["Pd", "2a", 0.4944, 0, -0.0852], ["F", "2a", 0.3564, 0, 0.1218], ["F", "2a", 0.6437, 0, 0.7268], ["F", "2a", 0.98, 0, 0.602], ["F", "4b", 0.1586, 0.3161, 0.1444], ["F", "4b", 0.3318, 0.1788, 0.6825]], "relaxed_in": "r²SCAN", "starting_structure": "a calculated one from the Alexandria database"}, "values": {"refractive_index_at_long_wavelengths": 2.3, "electronic_permittivity": 5.35, "refractive_index_at_589_nm": 3.4, "refractive_index_at_589_nm_by_polarisation": {"at 13° from c": 2.75, "along b": 2.76, "at 41° from a": 4.67}, "birefringence_at_long_wavelengths": 0.595, "birefringence_at_589_nm": 1.913, "abbe_number": null, "onset_of_direct_absorption_at_1_per_μm_eV": 1.8, "onset_above_band_gap_eV": 0.02, "onset_of_direct_absorption_at_10_per_μm_eV": 1.95, "direct_absorption_at_589_nm_per_μm": 31, "efficiency_of_an_ideal_solar_cell_0.5_μm_thick_by_direct_absorption_percent": 26.6}, "ground_state": {"method": "r²SCAN", "program": "dft", "energy_above_hull_meV_per_atom": 29, "magnetic_order": "none"}, "notes_on_the_results": {"notes": ["Every transition is moved up by 0.95 eV, which makes the least direct gap 1.80 eV, as in HSE06. The band gap in HSE06 is 1.77 eV, and without phonons nothing is absorbed between the two.", "The transition across r²SCAN's least direct gap, at the zone-boundary point k = (0.5, 0.5, −0.5), is weak: its Kane energy 2|p|²/m is 0.13 eV, as a mean over polarisations. No transition at that point up to 3.0 eV higher has a mean Kane energy of 1 eV.", "Some polarisation reaches 1 per μm at 1.80 eV, and at 1.97 eV all of them do, a spread of 0.17 eV. The first polarisation lies at 40° from a and the last at 13° from c, 89° apart.", "Up to 9 eV, the mean ε₂, smoothed, has peaks of 10 at 2.1 eV, 5.2 at 3.0 eV, 3.6 at 6.4 eV and 4.3 at 7.2 eV.", "Light of 589 nm lies above the direct gap, so the index there is the real part of a complex one, which we haven't tested and which can change fast with the wavelength. The mean index doesn't rise from 656 nm to 486, where it is 3.29 and 1.93, so it has no Abbe number.", "The mean indices, the absorption, its onsets and the efficiency are from n and k averaged over the three principal polarisations, whose permittivities are the eigenvalues of the complex tensor. The electronic permittivity is the mean of those eigenvalues in the static limit, and so needn't be the mean index squared. At 589 nm the three polarisations have indices of 2.75, 2.76 and 4.67, and coefficients 4πk/λ of 23, 8.8 and 60 per μm. The onsets that are given for single polarisations are for linear ones, which needn't be these. Where the polarisations differ much, a real film or powder can be far from their mean, depending on its grains' size and orientation.", "Sunlight (AM1.5G) offers 20.3 mA/cm² above the band gap of 1.77 eV, of which a film 500 nm thick on a mirror, with no reflection at its front, absorbs 19.6. With only the radiative loss of a perfect absorber with that gap, a film's efficiency would be 26.6%. That is as uncertain as the absorption near the edge.", "The shift exceeds the gap that it corrects, so the strength of the absorption near the edge is uncertain.", "The remaining notes are on the crystal's structure and ground state.", "The crystal's relaxation moved far from the starting structure."]}, "run_times": {"this_property": ["HSE06 single point with band energies (11 atoms, 100 k-points, bands at 9 k-points): 64 s on 16 vCPUs (AMD EPYC).", "r²SCAN single point with independent-particle optics, 2 runs (11 atoms, 245 k-points): 40 s (1 k-point for the optics, 20 empty bands) and 12 min (39 empty bands) on 4 vCPUs (AMD EPYC).", "Together these used 70 vCPU-minutes."]}}